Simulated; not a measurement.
{"formula": "C10H5FN2", "space_group": "P-1", "property": "effective masses", "method": {"name": "r²SCAN+rVV10 without spin–orbit coupling or phonons, as the bare bands' conductivity masses, averaged over each edge's carriers at 300 K", "program": "The DFT code and BoltzTraP2 26.3.1"}, "notes": ["A carrier's mass is the harmonic mean over directions.", "The distance to the next band is the least at one k-point, among the states within 0.1 eV of the edge.", "Coordinates of k are in the reciprocal axes of the conventional cell.", "The remaining notes are on the crystal's structure and ground state.", "In a crystal of molecules, the gap in r²SCAN+rVV10 was typically 35 to 45% narrower than by G₀W₀ in our tests."], "caution": "Some of these results are doubtful; see the notes after them.", "structure": {"cell": {"a": 6.818, "b": 7.029, "c": 8.896, "alpha": 104.68, "beta": 99.49, "gamma": 102.98}, "sites": [["C", "2i", 0.0053, 0.3869, 0.1728], ["C", "2i", 0.02, 0.0869, 0.7602], ["C", "2i", 0.0501, 0.7469, 0.9881], ["C", "2i", 0.0896, 0.2183, 0.9146], ["C", "2i", 0.1904, 0.0111, 0.2962], ["C", "2i", 0.1955, 0.4938, 0.2719], ["C", "2i", 0.2055, 0.6209, 0.4266], ["C", "2i", 0.2627, 0.846, 0.0525], ["C", "2i", 0.3345, 0.9792, 0.2063], ["C", "2i", 0.3896, 0.4934, 0.2345], ["H", "2i", 0.1247, 0.5938, 0.7749], ["H", "2i", 0.1247, 0.0589, 0.6833], ["H", "2i", 0.2529, 0.2971, 0.9575], ["H", "2i", 0.3708, 0.8147, 0.979], ["H", "2i", 0.4972, 0.0575, 0.2579], ["N", "2i", 0.2132, 0.727, 0.5517], ["N", "2i", 0.45, 0.5047, 0.7931], ["F", "2i", 0.2579, 0.1413, 0.445]], "relaxed_in": "r²SCAN+rVV10", "starting_structure": "a measured one from the Crystallography Open Database"}, "values": {"electron_mass_mₑ": 2.9, "electron_masses_by_direction_mₑ": {"at 12° from c": 1.8, "at 15° from b": 3.3, "at 13° from the normal to the bc plane": 5.5}, "electron_density_of_states_mass_mₑ": 2.9, "effective_density_of_conduction_states_at_300_K_per_cm3": 1.2e+20, "conduction_bottom_at": "zone-boundary point k = (0, 0.5, −0.5)", "distance_to_the_next_conduction_band_eV": 0.42, "hole_mass_mₑ": 3.2, "hole_masses_by_direction_mₑ": {"at 20° from [101]": 1.7, "at 2° from b": 3.7, "at 17° from [10−1]": 10}, "hole_density_of_states_mass_mₑ": 3.3, "effective_density_of_valence_states_at_300_K_per_cm3": 1.5e+20, "valence_top_at": "zone-boundary point k = (0.5, −0.5, 0)", "distance_to_the_next_valence_band_eV": 0.19}, "ground_state": {"method": "r²SCAN+rVV10", "program": "dft", "energy_above_hull_meV_per_atom": 397, "magnetic_order": "none"}, "notes_on_the_results": {"notes": ["The remaining notes are on the crystal's structure and ground state.", "Its volume ends 8% smaller than in the measured structure from which it began. The calculation leaves out thermal and zero-point expansion."], "on_the_method": {"known_error": "We have no test on crystals of molecules or on bands as narrow as its holes', whose masses depend strongly on the functional, and whose real carriers often hop as small polarons."}}, "run_times": {"this_property": ["r²SCAN+rVV10 single point with band energies, 4 runs (36 atoms, 30 k-points): from 9 s (bands at 74 k-points) to 31 s (bands at 320 k-points) on 16 vCPUs (AMD EPYC), summing to 81 s.", "BoltzTraP2, band interpolation and Boltzmann transport (36 atoms, 4 bands, 329 irreducible k-points): 3 s on 4 vCPUs (Intel Xeon).", "Together these used 22 vCPU-minutes."]}}